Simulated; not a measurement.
{"formula": "TmCoIn5", "space_group": "P4/mmm", "property": "relaxed structure and formation energy", "method": {"name": "r²SCAN", "program": "our DFT code", "known_error": "On compounds of trivalent lanthanides with 4f in the core in our tests, it missed measured volumes by 1.5% and five formation enthalpies by 0.1 eV per atom on average. Its competing phases and elements may have used one too. Put on one zero, their energies agreed within 0.13 meV per atom in nine of ten, but about one magnetic run in fifty ended in another state."}, "notes": ["A learned potential took the relaxation's first steps, and DFT finished it. No distortion of lower symmetry was looked for, except any that an order of spins or orbitals brings, so the crystal may be unstable against one.", "The hull is built from a list of measured and predicted phases of these elements, in the same method. Most of those were relaxed by a learned potential and then loosely by DFT, which in a few left the potential's cell as it was.", "The states at the Fermi level are averaged over about 0.1 eV.", "A label such as In1 counts that element's sites, in the structure's order.", "Our list of phases has no other structure of this formula, so none was compared.", "Tm is calculated as trivalent, with its 4f electrons held in the core, so their moment and levels are left out. Its PAW file is pslibrary's, regenerated with an added f projector that was set by agreement with VASP.", "Holding 4f in the core leaves false steps in formation energy from one lanthanide to the next. The energy above the hull mostly cancels these steps. r²SCAN puts the magnetic metals Cr, Fe and Co too low in energy beside many of their compounds, so one that has been made can seem unstable, most of all where that element is among its competing phases. In our tests, the formation energies of CoSb, Co₂P, Zr₂Co, HfCo₂, FeGe, FeSi and Cr₃Si lay about 0.1 to 0.2 eV per atom above measured ones, but those of Pt's alloys with Cr or Fe (CrPt₃, FePt, FePt₃ and Fe₃Pt) lay about as far below. A frozen 4f shell overstates the lanthanides' contraction. In our r²SCAN tests against measured cells, insulators' volumes were typically 2% too large with Pr or Nd and 1 to 2% too small with Dy to Tm, against 0.5% too large with Y, La or Lu."], "values": {"formation_energy_eV_per_atom": -0.279, "energy_above_hull_meV_per_atom": 1, "band_gap_eV": 0.0, "states_at_fermi_level_per_eV_per_atom": 0.34, "unenhanced_sommerfeld_coefficient_mJ_per_K2_per_mol_of_atoms": 0.79, "density_g_per_cm3": 8.8, "volume_Å3_per_atom": 21.62, "magnetic_order_without_4f_moments": "none", "dimensions_of_bonding": 3, "is_polar": false, "nearest_neighbours_Å": {"Co–In": 2.68, "In–In": 2.87, "Tm–In": 3.2}, "neighbours": {"Tm": "12 In at 3.20 Å [cuboctahedron]", "Co": "8 In at 2.68 Å [cube]", "In1": "8 In at 3.20 Å and 4 Tm at 3.20 Å [cuboctahedron]", "In2": "2 Co at 2.68 Å, 7 In (1 at 2.87 and 6 at 3.20 Å) and 2 Tm at 3.20 Å"}, "shortest_distances_of_other_pairs_Å": {"Tm–Co": 3.7}, "lowest_mixture_of_other_formulas": [{"formula": "Tm2CoIn8", "space_group": "P4/mmm", "share_of_atoms": 0.786, "formation_energy_eV_per_atom": -0.353, "structure_is_from": "the Materials Project"}, {"formula": "CoIn3", "space_group": "P4_2/mnm", "share_of_atoms": 0.191, "formation_energy_eV_per_atom": -0.011, "structure_is_from": "the Materials Project"}, {"formula": "Co", "share_of_atoms": 0.024}], "energy_above_that_mixture_meV_per_atom": 1}, "structure": {"cell": {"a": 4.525, "c": 7.393}, "sites": [["Tm", "1a", 0, 0, 0], ["Co", "1b", 0, 0, 0.5], ["In", "1c", 0.5, 0.5, 0], ["In", "4i", 0, 0.5, 0.3058]], "relaxed_in": "r²SCAN", "before_relaxation": {"source": "a calculated one from the Materials Project", "space_group": "P4/mmm", "cell": {"a": 4.53, "c": 7.401}, "sites": [["Tm", "1a", 0, 0, 0], ["Co", "1b", 0, 0, 0.5], ["In", "1c", 0.5, 0.5, 0], ["In", "4i", 0, 0.5, 0.3055]]}}, "notes_on_the_results": {"notes": ["The formation energy is relative to hcp Tm (taken without spin, though weak 5d moments would lower it by about 25 meV per atom), ferromagnetic fcc Co (lower in r²SCAN than its usual form) and tetragonal In.", "The relaxed crystal is itself among the listed phases, one from the Materials Project, and the Materials Project or the COD lists a sample in its space group.", "No lower state came from starting with parallel or opposed spins. The first, coarse run had moments, which died in the relaxation."]}, "run_times": {"relaxation_and_ground_state": ["The learned potential PET-OMat, first guess at the structure, which DFT may not use (7 atoms): 9 s on 4 vCPUs (AMD EPYC).", "Our DFT code, r²SCAN single point, 10 runs: from 8 s (7 atoms, 216 k-points, light settings) to 44 s (14 atoms, 108 k-points, spin-polarised, light settings) on 4 vCPUs (AMD EPYC), summing to 3.9 min.", "Our DFT code, r²SCAN relaxation, 2 runs (7 atoms, 256 k-points, spin-polarised, 5 steps): 9 to 12 s each on 16 vCPUs (AMD EPYC).", "Our DFT code, r²SCAN single point with band energies (7 atoms, 294 k-points, bands at 160 k-points): 21 s on 4 vCPUs (AMD EPYC).", "Together these used 23 vCPU-minutes."]}}